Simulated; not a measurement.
{"step": "AlH(acac)* → Al(acac)* + H*", "abbreviations": {"acac": "acetylacetonate, C5H7O2"}, "face": "RuAl(100)", "about": "Part of a network of reactions for the thermal atomic layer deposition of RuAl on itself. The slab was cut from the crystal at rev-vdW-DF2's lattice (a = 2.993 Å), and is 8.8 Å thick, with its lowest 57% of atoms held and Al outermost. In rev-vdW-DF2 it had the lowest surface energy of 8 endings of 5 low-index faces that aren't polar, each in its smallest cell, at chemical potentials midway between those of the film's equilibria with its two neighbouring solids. In rev-vdW-DF2's tests of this slab with Cl, CO and an adatom, a finer k-mesh than the energies' moved an energy of adsorption by up to 0.02 eV (0.9%), a wider cell (where the site was the same) by 0.02 eV (0.9%), and more held layers by 0.02 eV (1.2%), where the percentages are of those energies' mean size.", "method": "Plane-wave PAW DFT in our DFT code. rev-vdW-DF2 made the structures and vibrations, from starts that learned potentials proposed, and r²SCAN+rVV10, optB88-vdW and RPBE are single points on those structures. optB88-vdW is close kin to rev-vdW-DF2, so their agreement shows little, and RPBE has no dispersion, so it binds large fragments too weakly. A star marks what is adsorbed. Each fragment is alone in its cell on a clean face, where a film that grows is crowded and rough. Energies are electronic, with no zero-point energy unless they say so. The slab is Al48Ru36, with its lowest 48 atoms held, in a cell of 1.07 nm² by 25 Å, with a dipole correction. Its k-mesh is 2×2 shifted for structures and 3×3 for energies, which are extrapolated from a Gaussian smearing of 0.2 eV. Each energy had a search for lower electronic states. rev-vdW-DF2's also tested for a magnet, and the other methods have spin only where it found one. Wavenumbers are with the slab held still, so by the reduced mass the stretch of a bond to one of its atoms is too low, by up to about half where that atom is much the lighter. Reactants and products are each at their lowest found, and apart, from runs that aren't among those timed here. Atoms count as bonded within 1.22 times the sum of their covalent radii plus 0.1 Å, and hollows of different stacking aren't told apart.", "search": "The learned potential PET-MAD began 18 scans and 40 guesses with the bonds half made, and refined the lowest, which it also tried at 24 other places. Another learned potential climbed from 32 copies of the lowest tops. DFT tried 1 of the lowest paths, and a lower one may exist. Moves between sites and conformers are taken to be faster than the step. One calculator jumped between all these structures, which is the likely cause of any warning on its trajectory's energy.", "known_errors": ["Against 15 barriers of small molecules on Ru, Rh, Ir and NiAl, derived from measurements (three are those of functionals that match molecular beams, one of them RPBE), the mean absolute error was 0.41 eV (46% of the mean size) in rev-vdW-DF2, 0.50 (55%) in r²SCAN+rVV10, 0.35 (39%) in optB88-vdW and 0.16 (18%) in RPBE. On average rev-vdW-DF2 put the 7 from the gas 0.56 eV (77%) too low, the 5 splittings on the surface 0.29 eV (31%) too low and the 3 recombinations 0.28 eV (22%) too high. In rev-vdW-DF2, 29 differences between them of over 0.2 eV (0.87 on average) were 58% off, and 86% had the right sign. So rev-vdW-DF2 missed our pass mark (0.2 eV and 25%, with differences under 50% off and 85% right in sign). RPBE met it. Trends between faces are barely tested. No measured case had a halogen, a precursor or a large ligand, or was on Mo or a silicide.", "In all 26 whole reactions that were checked against tabulated enthalpies (of metal halides, carbonyls and RuO₄), all four methods put the way from the gaseous precursor to the film too far uphill, by a mean 1.6 to 1.9 eV a molecule (47% to 57% of the mean size). Their spread doesn't show this error, and how it's shared among the steps is unknown.", "A random 162 steps were searched again on PET-MAD alone, about three times as hard and from another seed. In rev-vdW-DF2 its top was over 0.1 eV lower (about 14% of a typical barrier) in 24, and that much higher in 11. Only 10 of the lower ones were converged saddles that lead to the products, and those were at most 0.5 eV lower.", "As a test of the program alone, VASP made r²SCAN+rVV10 single points on the same structures for 1099 steps of smaller fragments without spin. Its barriers differed from our DFT code's by a mean 0.004 eV (0.6% of their mean size), and by at most 0.03."], "outcome": "The top is a saddle that was converged on DFT's forces, with a negative curvature along its mode. DFT relaxations from its two sides gave the structures before and after it. Those could stop at 0.05 eV/Å, so either may be a shelf and no true minimum.", "top_above_the_reactants_eV": {"rev-vdW-DF2": 1.2, "r²SCAN+rVV10": 1.58, "optB88-vdW": 1.18, "RPBE": 1.21, "range": "0.40 eV, 31% of their mean size (0.40 eV without RPBE)"}, "reaction_energy_eV": {"rev-vdW-DF2": 0.65, "r²SCAN+rVV10": 1.07, "optB88-vdW": 0.6, "RPBE": 0.62, "range": "0.47 eV, 64% of their mean size (0.47 eV without RPBE)", "signs": "agree"}, "rates": {"about": "By transition-state theory, at kT/h over the highest in free energy of the top and the two sides, with no tunnelling, diffusion or count of equivalent paths. Where two fragments meet, a constant is per site, and is to be multiplied by both coverages. The adsorbate's atoms vibrate harmonically on a rigid slab, with imaginary modes and those under 50 cm⁻¹ raised to that, which understates the entropy of what is loosely bound.", "°C": [200, 300, 400], "forward": {"rev-vdW-DF2_zero_point_change_to_the_top_eV": -0.1, "rev-vdW-DF2_prefactor_over_the_top_at_300_°C_per_s": "3.2e+13", "log10_rate_constant_per_s": {"rev-vdW-DF2": [1.7, 3.8, 5.3], "r²SCAN+rVV10": [-2.4, 0.4, 2.4], "optB88-vdW": [1.9, 4.0, 5.5], "RPBE": [1.5, 3.7, 5.2], "range": [4.3, 3.6, 3.1], "range_without_RPBE": [4.3, 3.6, 3.1]}}, "backward": {"rev-vdW-DF2_zero_point_change_to_the_top_eV": -0.05, "rev-vdW-DF2_prefactor_over_the_top_at_300_°C_per_s": "7.5e+12", "log10_rate_constant_per_s": {"rev-vdW-DF2": [7.5, 8.5, 9.2], "r²SCAN+rVV10": [8.0, 8.9, 9.5], "optB88-vdW": [7.2, 8.3, 9.0], "RPBE": [7.1, 8.2, 8.9], "range": [0.9, 0.7, 0.6], "range_without_RPBE": [0.8, 0.6, 0.5]}}}, "in_rev-vdW-DF2": {"apart": {"AlH(acac)*": "Al to 3 Al and 1 Ru; O to 1 Al (×2); C to 1 Al", "Al(acac)*": "Al to 2 Al; O to 1 Al (×2); C to 1 Al", "H*": "H to 1 Al"}, "along_the_path": {"before": {"eV_against_the_top_on_the_structures_mesh": -1.21, "parting_Al1–H16_Å": 1.6, "bonded": "Al to 3 Al and 1 Ru; O to 1 Al (×2); C to 1 Al"}, "top": {"eV_against_the_top_on_the_structures_mesh": 0.0, "parting_Al1–H16_Å": 4.08, "bonded": "Al to 3 Al; O to 1 Al (×2); C to 1 Al; H to 1 Al"}, "after": {"eV_against_the_top_on_the_structures_mesh": -0.37, "parting_Al1–H16_Å": 5.16, "bonded": "Al to 3 Al; O to 1 Al (×2); C to 1 Al; H to 1 Al"}}, "at_the_top": {"bonds_to_the_slab_Å": {"Al1–Al(s)": [2.85, 3.04, 3.13], "O7–Al(s)": [1.89], "C10–Al(s)": [2.18], "O15–Al(s)": [1.86], "H16–Al(s)": [1.78]}, "own_bonds_Å": {"C2–C6": 1.5, "Al1–O7": 1.96, "C6–O7": 1.4, "C6–C8": 1.36, "C8–C10": 1.47, "C10–C11": 1.52, "Al1–O15": 1.9, "C10–O15": 1.49}, "bader_charge_e": -2.45, "bader_charges_e": {"Al1": 0.94, "C2": 0.04, "C6": 0.36, "O7": -1.46, "C8": -0.08, "C10": -0.09, "C11": 0.04, "O15": -1.45}, "work_function_eV": {"clean": 3.36, "with_it": 3.75}, "largest_move_of_a_slab_atom_Å": 0.26, "wavenumbers_cm-1": "156i 62 95 100 135 151 187 198 233 249 259 263 318 332 376 407 455 491 503 565 582 679 728 826 852 924 988 1005 1011 1046 1141 1173 1176 1279 1347 1355 1407 1412 1427 1439 1576 2902 2903 2951 2968 2996 3022 3050", "structure_Å": "Al1 0.00 0.00 2.29; C2 3.88 0.83 3.25; H3 4.26 1.61 2.57; H4 3.39 1.35 4.09; H5 4.74 0.26 3.64; C6 2.90 -0.07 2.55; O7 1.83 0.63 1.99; C8 2.91 -1.43 2.63; H9 3.76 -1.87 3.16; C10 1.93 -2.40 2.14; C11 1.65 -3.52 3.13; H12 0.95 -4.25 2.71; H13 2.59 -4.05 3.38; H14 1.21 -3.13 4.07; O15 0.61 -1.74 1.86; H16 -2.01 3.45 1.47; Al(s) 0.26 -1.71 0.03; Al(s) 1.93 0.86 0.11; Al(s) -2.23 0.04 0.10; Al(s) 2.63 -3.15 0.22; Al(s) -2.98 4.11 0.12"}}, "run_times": ["a search for a fragment's poses with the learned potential PET-MAD (100 atoms): 620 s on 16 vCPUs (Intel Xeon).", "a search for a step's saddles with the learned potential PET-MAD (100 atoms): 1,670 s on 16 vCPUs (AMD EPYC).", "rev-vdW-DF2 search for a saddle and its ends in our DFT code, with the learned potential PET-MAD choosing the steps (100 atoms): 781 s on 16 vCPUs (AMD EPYC).", "rev-vdW-DF2 relaxation of a slab in our DFT code (84 atoms): 28 s on 16 vCPUs (AMD EPYC).", "rev-vdW-DF2 single point on a slab in our DFT code, with a search for lower electronic states, 3 runs (84 to 100 atoms): 19 to 420 s each on 16 vCPUs (AMD EPYC).", "r²SCAN+rVV10 single point on a slab in our DFT code, with a search for lower electronic states, 2 runs (84 to 100 atoms): 89 to 181 s each on 16 vCPUs (AMD EPYC).", "optB88-vdW single point on a slab in our DFT code, with a search for lower electronic states, 2 runs (84 to 100 atoms): 42 to 54 s each on 16 vCPUs (AMD EPYC).", "RPBE single point on a slab in our DFT code, with a search for lower electronic states, 2 runs (84 to 100 atoms): 21 to 48 s each on 16 vCPUs (AMD EPYC).", "searches for saddles and their ends with a learned potential, and not DFT (100 atoms): 25 s on one shared H100.", "rev-vdW-DF2 force constants of an adsorbate by finite differences in our DFT code, 3 runs (100 atoms): 485 to 714 s each on 16 vCPUs (AMD EPYC)."]}